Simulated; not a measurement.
{"formula": "YMg2Ga4", "space_group": "C2/c", "property": "orbital make-up of the electronic states", "method": {"name": "r²SCAN, with Löwdin's projections of the states", "program": "our DFT code", "known_error": "In our tests on 61 crystals, our DFT code and VASP agreed within 0.05 eV on a centre and 1 point on a share nine times in ten, but another choice of orbitals often changes a share by 10 to 60% of itself, and typically moves a centre by 0.1 eV, or by 0.3 for an early metal's d and 0.7 for a metal's p."}, "notes": ["Our DFT code projects the states on free atoms' orbitals, made orthogonal by Löwdin's method, and our own script averages over energy, so counts and shares are approximate.", "A shell's centre is the mean energy of the middle 80% of its filled states, over all its element's atoms, and its marks are the means around their 10% and 90% points. Its count includes its share of the bonds, so a formally empty shell has one too.", "Energies are from the Fermi level, and states are counted down to −17 eV. A shell may have gaps between its marks, so its centre is a mean and needn't be a level. Weight in a distant band can pull a mark far out, and the centre too.", "Densities of states are of both spins, and are converged to about 5%, except beside narrow peaks and in dips. Those at the Fermi level are averaged over about 0.1 eV, so beside a steep edge they take in its tail.", "The rest of the states lies in shells that aren't named, such as most elements' outer s, or in no orbital, as between the atoms. Most metals' empty p shells aren't projected on, so their neighbours' counts and shares take in part of that weight.", "The d shell of Y is wide enough to take in part of the neighbours' states, so its weight in the filled states and at the Fermi level can be too high."], "caution": "The crystal's structure or ground state is in some doubt; see the notes after the results.", "values": {"filled_shells": {"Y 4d": {"electrons_per_atom": 2.0, "centre_eV": -2.35, "lower_mark_eV": -7.1, "upper_mark_eV": -0.3}, "Ga 4s": {"electrons_per_atom": 1.2, "centre_eV": -6.52, "lower_mark_eV": -9.5, "upper_mark_eV": -2.0}, "Ga 4p": {"electrons_per_atom": 2.6, "centre_eV": -2.95, "lower_mark_eV": -7.3, "upper_mark_eV": -0.7}}, "states_at_the_fermi_level_per_eV_per_atom": 0.41, "mean_states_per_eV_per_atom_in_ranges_from_the_fermi_level": {"−1.5 to 0 eV": 0.44, "−0.3 to 0 eV": 0.36, "0 to 0.3 eV": 0.41, "0 to 1.5 eV": 0.27}, "shares_at_the_fermi_level_percent": {"Ga 4p": 54, "Y 4d": 26, "Ga 4s": 11, "the rest": 9}, "states_at_the_fermi_level_per_eV_per_atom_of_its_element": {"Y 4d": 0.75, "Ga 4s": 0.077, "Ga 4p": 0.38}}, "structure": {"cell": {"a": 16.4, "b": 5.83, "c": 5.962, "beta": 101.18}, "sites": [["Y", "4e", 0, 0.2325, 0.25], ["Mg", "8f", 0.1958, 0.5194, 0.0861], ["Ga", "8f", 0.0758, 0.2743, 0.7874], ["Ga", "8f", 0.1569, -0.0089, 0.5869]], "relaxed_in": "r²SCAN", "starting_structure": "a calculated one from the Alexandria database"}, "ground_state": {"method": "r²SCAN", "program": "our DFT code", "energy_above_hull_meV_per_atom": 42, "magnetic_order": "none"}, "notes_on_the_results": {"notes": ["Within 1.5 eV of the Fermi level the density of states, per eV and atom and averaged over about 0.1 eV, is highest (0.55) at −1.25 eV. It stays above half of that from −2.98 to +0.53 eV, which reaches beyond those 1.5 eV. Within 1.5 eV of the Fermi level it is lowest (0.098) at +0.95 eV.", "The remaining notes are on the crystal's structure and ground state.", "The crystal's relaxation moved far from the starting structure."]}, "run_times": {"this_property": ["Our DFT code, r²SCAN single point with density of states (14 atoms, 294 k-points, 1,584-point k-mesh for the density of states): 72 s on 16 vCPUs (AMD EPYC)."]}}